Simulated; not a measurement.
{"formula": "CaMgSc4O8", "space_group": "R3m", "property": "spin–orbit splittings at the band edges", "method": {"name": "r²SCAN with spin–orbit coupling", "program": "dft", "known_error": "In our tests on 11 semiconductors with no atom heavier than tellurium, r²SCAN's split-off energies were typically 5% under the measured ones (in Carrier and Wei, arXiv:cond-mat/0403409), while its gaps are usually too narrow, and its spin splittings have had only one test against measurement (Sakano et al., arXiv:1205.3005)."}, "notes": ["The bands, and so the gap, were made self-consistent with spin–orbit coupling, with no atom moved.", "The remaining notes are on the crystal's structure and ground state.", "The gap in r²SCAN is typically 20 to 30% too narrow, by our tests."], "values": {"r²SCAN_gap_without_the_coupling_eV": 4.38, "r²SCAN_gap_with_the_coupling_eV": 4.38, "valence_top_at": "Γ", "conduction_bottom_at": "Γ", "valence_spin_splitting_meV": 0, "valence_spin_splitting_coefficient_α_eV_Å": "under 0.05", "conduction_spin_splitting_meV": 0}, "structure": {"cell": {"a": 6.263, "c": 15.545}, "sites": [["Ca", "3a", 0, 0, 0], ["Mg", "3a", 0, 0, 0.3803], ["Sc", "3a", 0, 0, 0.6207], ["Sc", "9b", 0.1692, 0.8308, 0.832], ["O", "3a", 0, 0, 0.2423], ["O", "3a", 0, 0, 0.7562], ["O", "9b", 0.1599, 0.8401, 0.0936], ["O", "9b", 0.1717, 0.8283, 0.5741]], "relaxed_in": "r²SCAN", "starting_structure": "a calculated one from the Alexandria database"}, "ground_state": {"method": "r²SCAN", "program": "dft", "energy_above_hull_meV_per_atom": 99, "magnetic_order": "none"}, "notes_on_the_results": {"notes": ["Without the coupling, the valence edge at Γ has three levels within 141 meV. With it, the second pair of levels there lies 132 meV lower than the first, and the third 152 meV lower. The closest fit to one threefold level has a split-off energy of 28 meV. That doesn't count as a value, since unrelated levels can fit so small an energy by chance.", "Without the coupling, the conduction edge isn't a threefold level that lies clear of the other bands, so it gets no split-off energy.", "Spins at the valence edge: the band's two branches lie within 1 meV of each other. Near Γ they have no splitting that is linear in k, or one with a coefficient under 0.05 eV Å.", "Spins at the conduction edge: the band's two branches lie within 1 meV of each other. At Γ the level is fourfold, or nearly, so no one linear coefficient describes it."]}, "run_times": {"this_property": ["r²SCAN+SOC single point with band energies (14 atoms, 4×4×4 k-mesh, with a search for the band edges over many further k-points): 22 s on 16 vCPUs (AMD EPYC)."]}}